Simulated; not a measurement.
{"formula": "ThO2", "space_group": "Fm-3m", "property": "relaxed structure and ground state", "method": {"name": "r²SCANh", "program": "dft", "in_general": "The crystal is relaxed with density functional theory in a plane-wave PAW code, using r²SCANh, a hybrid of r²SCAN with a tenth of exact exchange, with spin. DFT starts from a learned potential's guess (PET-MAD or PET-OMat) where that lies near the starting structure, and from the starting structure too where the guess goes far. A few collinear magnetic orders are tried wherever a moment survives, and the relaxation keeps the starting symmetry unless such an order lowers it. All this is at 0 K, for perfectly ordered crystals, without zero-point energy, spin–orbit coupling, a Hubbard U or long-range dispersion forces. Here r²SCAN relaxes each crystal first and searches its magnetic orders. r²SCANh then relaxes it again on a coarser k-mesh, and its energy is corrected to the usual mesh by the change that r²SCAN shows between the two. That leaves an error of about 2 meV per atom in an insulator, and up to 20 in a metal. Where both functionals give a crystal no moments and a gap of over 0.15 eV, and r²SCAN shows that the coarser mesh displaces its structure, that is corrected in the same way."}, "notes": ["Thorium has no stable isotope, so this crystal is radioactive."], "structure": {"cell": {"a": 5.593}, "sites": [["Th", "4a", 0, 0, 0], ["O", "8c", 0.25, 0.25, 0.25]], "relaxed_in": "r²SCANh", "starting_structure": "a measured one from the Crystallography Open Database", "before_relaxation": {"space_group": "Fm-3m", "cell": {"a": 5.592}, "sites": [["Th", "4a", 0, 0, 0], ["O", "8c", 0.25, 0.25, 0.25]]}}, "values": {"volume_Å3_per_atom": 14.58, "density_g_per_cm3": 10.02, "formation_energy_eV_per_atom": -4.231, "band_gap_eV": 5.82, "least_direct_gap_eV": 5.91, "magnetic_order": "none"}, "measured": ["Measured at an unlisted temperature: a = 5.592 Å (Hund and Dürrwächter, Zeitschrift für anorganische und allgemeine Chemie 265, 67, 1951; COD 1541590). The relaxed volume is 0.1% larger."], "notes_on_the_results": {"notes": ["Relaxed ThO₂: space group Fm-3m, 3 atoms in the primitive cell, 14.58 Å³ per atom, 10.02 g/cm³", "Neighbours: Th has 8 O at 2.42 Å [ThO₈ cube]. O has 4 Th at 2.42 Å. The shortest Th–Th distance is 3.95 Å.", "Formation energy: −4.231 eV per atom, from fcc Th (space group Fm-3m) and O₂ molecules.", "Magnetism: no moments.", "r²SCAN had relaxed the crystal to 14.65 Å³ per atom.", "Band gap (r²SCANh): 5.82 eV, indirect, from a point near k = (0.52, 0.52, 0) to a point near k = (0.66, 0.66, 0). At their nearest, the two edges' k-points lie 0.22 Å⁻¹ apart. The least direct gap is 5.91 eV, at a point near k = (0.6, 0.6, 0). On this structure r²SCAN's gap is 4.92 eV, and its least direct gap is 5.00 eV. Here k is in the reciprocal axes of the conventional cell."]}, "run_times": {"this_calculation": ["r²SCAN single point, 4 runs (3 atoms): from 3 s (6×6×6 k-mesh, spin-polarised) to 5 s (1,024 k-points) on 4 vCPUs, summing to 14 s.", "r²SCAN relaxation (3 atoms, 6×6×6 k-mesh, 4 steps): 4 s on 4 vCPUs (Intel Xeon 6975P-C).", "r²SCANh relaxation (3 atoms, 4×4×4 k-mesh, 4 steps): 5 s on 16 vCPUs (Intel Xeon).", "r²SCAN single point with band energies, 3 runs (3 atoms, 6×6×6 k-mesh): from 3 s (bands at 22 k-points) to 6 s (bands at 33 k-points) on 4 vCPUs (Intel Xeon), summing to 14 s.", "r²SCANh single point with band energies (3 atoms, 5×5×5 k-mesh, bands at 3 k-points): 6 s on 16 vCPUs (Intel Xeon).", "Together these used 5.1 vCPU-minutes."]}}